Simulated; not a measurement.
{"material": "amorphous Lu₀.₆Sc₀.₄O₁.₅ on 4H-SiC", "family": "amorphous insulators on GaN and silicon carbide", "design": {"channel": "4H-SiC", "host": "Lu", "guest": "Sc", "share": 0.4, "nitrogen": 0}, "what": "one cell of amorphous Lu₀.₆Sc₀.₄O₁.₅", "formula": "Lu24Sc16O60", "method": "Quenched from the melt with the learned potential PET-MAD, which also gave the vibrations, and relaxed with its cell in r²SCAN (our DFT code). The gap with vibrations is from one snapshot, so its difference from the gap at rest is noisy. A gap is at Γ. It passes over one filled level for every 20 anions, and up to as many empty ones that are spread over fewer than ten atoms. The optical permittivity is from r²SCAN in VASP.", "check_against_measurements": {"summary": "Barriers for holes were compared with 18 photoemission values from three groups, mostly of simple oxides on GaN. A change of insulator within one group's values was 0.63 eV off, against 1.03 eV for predicting no change, but among the metal oxides alone it was hardly better than predicting no change. Barriers for electrons failed the same check (1.6 eV off, no better than no change), and oxynitrides, the interface's own dipole and the other properties are unchecked.", "properties": {"barrier for holes": {"bar": "missed, with an error in a change of 0.63 eV, where 0.5 was allowed and predicting no change gives 1.03", "least_change_taken_as_resolved": "0.65 eV"}}, "failed": {"barrier for electrons": "an error in a change of 1.63 eV, against a bar of 0.50 and 1.60 for predicting no change"}}, "known_limit": "Against 12 measured cases on GaN and SiC, ten of this method's conduction edges were within about 0.8 eV, as often high as low. MgO's was about 3 eV too low, and that of an oxide of Al and Ti 1.5 eV too high. So a change in the barrier for electrons between insulators was no better than predicting none.", "caveats": ["By our own rule, a cell is partly crystallised if its cations' strongest Bragg peak is over half a perfect crystal's. Glassy ones have 0.15 to 0.4 of it, and some lie between.", "The hybrid's gaps of these glasses can miss those of real films by about 2 eV either way. Silica's is 9.9 eV against a measured 8.9 (Afanas'ev and Stesmans, 2000), and MgO's barriers on GaN are 2.3 eV for holes and 0.1 for electrons, against a measured 1.2 and 2.8 (Supardan and colleagues, 2019)."], "quench_ps": 14.1, "partly_crystallised": false, "density_g_cm3": 7.255, "optical_permittivity_zz": 3.899, "gap_ev": {"r2scan": 4.17, "hse06": 5.346, "dielectric_dependent_pbe0": 6.144, "dielectric_dependent_pbe0_with_vibrations": 5.825}, "cations": {"Lu": {"anions_around": 6.208, "median_bond_angstrom": 2.232}, "Sc": {"anions_around": 5.75, "median_bond_angstrom": 2.106}}, "largest_force_left_ev_angstrom": 0.017, "structure_from_learned_potential": {"lattice_angstrom": [[11.04, 0.0, 0.0], [0.0, 11.04, 0.0], [0.0, 0.0, 11.04]], "sites_fractional": [["O", 0.9708, 0.8073, 0.342], ["Sc", 0.1456, 0.7057, 0.7331], ["O", 0.1435, 0.5101, 0.6774], ["O", 0.5732, 0.2331, 0.7082], ["Lu", 0.913, 0.3756, 0.3858], ["Sc", 0.9068, 0.2005, 0.1425], ["O", 0.3234, 0.4189, 0.5458], ["Lu", 0.4374, 0.4934, 0.0382], ["O", 0.7359, 0.8262, 0.1645], ["O", 0.1949, 0.0618, 0.2304], ["Lu", 0.2415, 0.7804, 0.9904], ["O", 0.5741, 0.884, 0.9893], ["Sc", 0.3375, 0.8463, 0.535], ["O", 0.5659, 0.1139, 0.9541], ["O", 0.1061, 0.8573, 0.8813], ["Lu", 0.5988, 0.6416, 0.5067], ["Lu", 0.1427, 0.1753, 0.3797], ["Lu", 0.1402, 0.8796, 0.2606], ["O", 0.3017, 0.2599, 0.3172], ["Lu", 0.3853, 0.5313, 0.7244], ["O", 0.8172, 0.2613, 0.9871], ["O", 0.3467, 0.8855, 0.1567], ["Sc", 0.9092, 0.6386, 0.4204], ["Lu", 0.2363, 0.0066, 0.7737], ["O", 0.3008, 0.383, 0.8208], ["O", 0.6231, 0.7489, 0.675], ["O", 0.7966, 0.2464, 0.4778], ["O", 0.049, 0.2804, 0.5203], ["O", 0.4718, 0.7627, 0.4316], ["Sc", 0.6973, 0.1539, 0.3479], ["Sc", 0.0413, 0.86, 0.5251], ["O", 0.313, 0.6778, 0.6271], ["Lu", 0.7101, 0.3573, 0.6269], ["O", 0.183, 0.7081, 0.1621], ["O", 0.8319, 0.2138, 0.7175], ["O", 0.2904, 0.1175, 0.9321], ["O", 0.0476, 0.17, 0.0338], ["O", 0.9001, 0.9114, 0.652], ["O", 0.4126, 0.9345, 0.6769], ["Sc", 0.4152, 0.3922, 0.375], ["Lu", 0.2043, 0.5734, 0.4906], ["Lu", 0.6994, 0.1261, 0.8206], ["Lu", 0.8581, 0.4487, 0.9636], ["O", 0.6359, 0.9867, 0.7087], ["O", 0.7075, 0.5418, 0.0362], ["O", 0.5137, 0.6378, 0.1562], ["Sc", 0.5736, 0.2438, 0.0967], ["O", 0.8471, 0.4951, 0.542], ["Lu", 0.9684, 0.1855, 0.865], ["Sc", 0.7099, 0.9844, 0.075], ["O", 0.3255, 0.1695, 0.6836], ["O", 0.408, 0.1666, 0.1168], ["O", 0.4943, 0.6257, 0.885], ["O", 0.5017, 0.3833, 0.1915], ["O", 0.5757, 0.4862, 0.4014], ["O", 0.7572, 0.7511, 0.4539], ["O", 0.5309, 0.3555, 0.9536], ["Lu", 0.4766, 0.1003, 0.5888], ["Lu", 0.2215, 0.2139, 0.1026], ["O", 0.242, 0.6269, 0.8776], ["O", 0.8355, 0.5344, 0.2957], ["O", 0.7961, 0.4627, 0.7792], ["Lu", 0.4089, 0.0916, 0.2958], ["O", 0.9769, 0.6564, 0.8011], ["O", 0.0291, 0.279, 0.2576], ["Sc", 0.5247, 0.8565, 0.7994], ["O", 0.5312, 0.1936, 0.4187], ["Lu", 0.6651, 0.4863, 0.2294], ["Sc", 0.7301, 0.8824, 0.591], ["O", 0.1729, 0.8713, 0.6428], ["Sc", 0.8106, 0.8886, 0.3163], ["O", 0.0248, 0.3685, 0.8224], ["O", 0.0302, 0.6795, 0.5648], ["O", 0.8383, 0.0471, 0.214], ["Sc", 0.6438, 0.7206, 0.0481], ["O", 0.2175, 0.7847, 0.4041], ["O", 0.5983, 0.0714, 0.2024], ["Lu", 0.4248, 0.2368, 0.8463], ["O", 0.0399, 0.0231, 0.4447], ["Sc", 0.9583, 0.5167, 0.6899], ["O", 0.831, 0.0123, 0.9233], ["O", 0.3079, 0.5391, 0.3183], ["O", 0.7505, 0.7487, 0.8958], ["O", 0.0241, 0.502, 0.0422], ["O", 0.3454, 0.0168, 0.4588], ["Lu", 0.9304, 0.1271, 0.576], ["Lu", 0.6649, 0.6015, 0.8033], ["Sc", 0.1519, 0.4692, 0.9121], ["Lu", 0.9097, 0.843, 0.8437], ["O", 0.7429, 0.0002, 0.4512], ["Lu", 0.1366, 0.5214, 0.1985], ["O", 0.5709, 0.5069, 0.6566], ["O", 0.252, 0.4176, 0.0671], ["O", 0.3614, 0.8895, 0.8925], ["O", 0.0565, 0.5203, 0.3752], ["Sc", 0.4261, 0.0006, 0.0258], ["Lu", 0.1843, 0.3089, 0.6673], ["O", 0.0798, 0.1255, 0.7209], ["Lu", 0.3791, 0.7182, 0.2697], ["O", 0.748, 0.2956, 0.2295]]}, "structure_after_r2scan": {"lattice_angstrom": [[11.005, -0.1, 0.342], [-0.1, 10.823, 0.505], [0.342, 0.505, 11.332]], "sites_fractional": [["O", 0.968, 0.8168, 0.3464], ["Sc", 0.1415, 0.6813, 0.7062], ["O", 0.1339, 0.4938, 0.6536], ["O", 0.5684, 0.2119, 0.7071], ["Lu", 0.9262, 0.3718, 0.3972], ["Sc", 0.9364, 0.2204, 0.1626], ["O", 0.3172, 0.3876, 0.5183], ["Lu", 0.4506, 0.5016, 0.0557], ["O", 0.7328, 0.8485, 0.1545], ["O", 0.1577, 0.0719, 0.2277], ["Lu", 0.1896, 0.7354, 0.9789], ["O", 0.5761, 0.8855, 0.9367], ["Sc", 0.3275, 0.8498, 0.5277], ["O", 0.5725, 0.1213, 0.9474], ["O", 0.0829, 0.8717, 0.9053], ["Lu", 0.5799, 0.634, 0.5085], ["Lu", 0.1643, 0.1682, 0.3887], ["Lu", 0.1408, 0.8783, 0.2554], ["O", 0.3202, 0.2519, 0.2911], ["Lu", 0.3755, 0.5324, 0.7467], ["O", 0.803, 0.2207, 0.0336], ["O", 0.375, 0.9203, 0.1911], ["Sc", 0.9097, 0.6382, 0.4231], ["Lu", 0.2241, 0.9959, 0.7929], ["O", 0.2817, 0.3662, 0.8178], ["O", 0.6111, 0.7317, 0.6763], ["O", 0.7977, 0.2326, 0.5003], ["O", 0.0604, 0.2723, 0.5209], ["O", 0.4645, 0.7684, 0.4259], ["Sc", 0.7043, 0.1631, 0.3634], ["Sc", 0.0345, 0.8615, 0.5223], ["O", 0.3157, 0.6635, 0.6138], ["Lu", 0.7099, 0.3482, 0.6435], ["O", 0.2017, 0.7188, 0.1661], ["O", 0.8193, 0.209, 0.7395], ["O", 0.2973, 0.1015, 0.9394], ["O", 0.0668, 0.2501, 0.0216], ["O", 0.8804, 0.9174, 0.6474], ["O", 0.3823, 0.9188, 0.6795], ["Sc", 0.427, 0.3782, 0.3645], ["Lu", 0.2198, 0.5602, 0.4778], ["Lu", 0.6827, 0.0703, 0.8073], ["Lu", 0.8813, 0.5409, 0.9433], ["O", 0.6086, 0.9723, 0.6779], ["O", 0.7077, 0.5459, 0.0472], ["O", 0.5125, 0.6653, 0.1363], ["Sc", 0.593, 0.2516, 0.0687], ["O", 0.849, 0.4799, 0.5428], ["Lu", 0.9433, 0.2031, 0.8829], ["Sc", 0.7526, 0.0317, 0.0832], ["O", 0.3244, 0.1608, 0.6968], ["O", 0.4241, 0.1636, 0.1042], ["O", 0.4677, 0.634, 0.8784], ["O", 0.5339, 0.3767, 0.1852], ["O", 0.5759, 0.4946, 0.3901], ["O", 0.7477, 0.7388, 0.4536], ["O", 0.5263, 0.3812, 0.9329], ["Lu", 0.468, 0.0963, 0.5908], ["Lu", 0.2389, 0.215, 0.1086], ["O", 0.2221, 0.6056, 0.8522], ["O", 0.8572, 0.5455, 0.2938], ["O", 0.7876, 0.4671, 0.7806], ["Lu", 0.4367, 0.0879, 0.2848], ["O", 0.9786, 0.6553, 0.8004], ["O", 0.0616, 0.3097, 0.2613], ["Sc", 0.4874, 0.8264, 0.7975], ["O", 0.5333, 0.2003, 0.4187], ["Lu", 0.6952, 0.48, 0.234], ["Sc", 0.718, 0.8708, 0.5824], ["O", 0.1516, 0.8642, 0.6506], ["Sc", 0.8024, 0.8844, 0.3104], ["O", 0.9942, 0.399, 0.8439], ["O", 0.0074, 0.6769, 0.5704], ["O", 0.8727, 0.0458, 0.2101], ["Sc", 0.6568, 0.7458, 0.0393], ["O", 0.2072, 0.7903, 0.4113], ["O", 0.6274, 0.1045, 0.205], ["Lu", 0.4286, 0.2367, 0.8451], ["O", 0.0301, 0.0343, 0.4608], ["Sc", 0.9489, 0.5134, 0.6831], ["O", 0.835, 0.006, 0.915], ["O", 0.3181, 0.5347, 0.3036], ["O", 0.7704, 0.7195, 0.8909], ["O", 0.0471, 0.5512, 0.0401], ["O", 0.3313, 0.0324, 0.4549], ["Lu", 0.9367, 0.1269, 0.6003], ["Lu", 0.6436, 0.5819, 0.8112], ["Sc", 0.1447, 0.4337, 0.9315], ["Lu", 0.9151, 0.8488, 0.8289], ["O", 0.7205, 0.9856, 0.4313], ["Lu", 0.1429, 0.5099, 0.2076], ["O", 0.5578, 0.4908, 0.6673], ["O", 0.265, 0.4251, 0.0719], ["O", 0.3355, 0.8622, 0.9149], ["O", 0.0656, 0.5296, 0.3838], ["Sc", 0.4248, 0.989, 0.0195], ["Lu", 0.1901, 0.2988, 0.6603], ["O", 0.0685, 0.1318, 0.747], ["Lu", 0.3891, 0.7293, 0.2619], ["O", 0.8006, 0.3062, 0.2626]]}, "run_times": ["r²SCAN and HSE06 on the channel's crystal in our DFT code (8 atoms): 8 s on 16 vCPUs (Intel Xeon).", "melt, quench and vibrations of the glass with PET-MAD, 6 runs (100 atoms): 1,513 to 2,542 s each on 4 vCPUs (AMD EPYC).", "r²SCAN relaxation of the glass in our DFT code, 6 runs (100 atoms): 186 to 622 s each on 16 vCPUs (AMD EPYC, Intel Xeon).", "levels of the glass in our DFT code, once with HSE06 and twice with dielectric-dependent PBE0, 6 runs (100 atoms): 403 to 623 s each on 16 vCPUs (AMD EPYC).", "melt and quench of the insulator on the channel with PET-MAD, 10 runs (275 atoms): 1,389 to 2,913 s each on 16 vCPUs (AMD EPYC).", "r²SCAN relaxation of the stack in our DFT code, 10 runs (371 atoms): 199 to 428 s each on 16 vCPUs (AMD EPYC, Intel Xeon)."]}